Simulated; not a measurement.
{"material": "amorphous SiO₂/largely crystalline HfO₂ with an oxide layer of 75% Ho and 25% Nb", "family": "dipole layers between amorphous silica and largely crystalline hafnia", "design": {"dopant": "Nb", "codopant": "Ho", "share": 75}, "added_cations_1e14_per_cm2": {"Ho": 5.44, "Nb": 1.81}, "method": "Learned potentials made this structure. NEP89 quenched the two films, and PET-MAD relaxed them, and then, with every mass set to 25 u, melted the middle of the stack at 5000 K, held it at 3200 K for 4.5 ps, cooled it to 1400 K in 9 ps and then to 100 K, and relaxed it. r²SCAN in our DFT code at 500 eV (PAW, Γ point, dipole correction) then relaxed it for up to 12 steps, towards 0.12 eV/Å. Atoms tagged 0 stayed where the potentials put them, and those tagged 2 moved as one body. The undoped stacks' and crystalline oxides' values were calculated beforehand in our DFT code, with the same PAW files. A threshold shift is the vacuum step of a blank, which is the same stack with a layer of HfO₂, less this stack's. The learned potential is poor for open 4f shells, so it melted Y in place of Ho, and only the DFT relaxation tells the two apart. There Ho is trivalent, with its 4f electrons held in the core, so their levels are left out of the gap.", "check_against_measurements": "This method missed its check: for six elements, differences between mean shifts were 0.32 V off, where 0.25 was allowed and predicting no change gives 0.44. That supports a large change's direction, and not its size. The other quantities are unchecked. No measured shift was compared for Ho. No measured shift was compared for Nb.", "limits": "There is no silicon channel, gate metal or fixed charge, and the layer was put at the interface by hand. The potentials have no explicit long-range electrostatics. PET-MAD's energies favour large dipoles more than r²SCAN's do, so it probably exaggerates differences between layers. The slab's free faces can set its gap. The melt's height is fixed by an assumed volume for each oxide, which the added thickness mostly repeats.", "note": "This is one small glass. Its step scatters from glass to glass by 0.6 to 1.2 V, depending on the layer, so only the mean of many is a prediction. A state's shares are as our DFT code divides it among the atoms, and another division would give other shares.", "caution": "Some of these results are doubtful; see the notes after them.", "zero_of_the_shifts": "The blank only adds HfO₂ to HfO₂, which should shift nothing, yet its vacuum step lies 0.26 ± 0.05 V from that of the stack with no layer, for an unknown cause. So the zero of these shifts is unsure by about that much, and those from the blank were mostly more negative than the measured ones.", "threshold_shift_of_all_cells_V": {"mean": -0.393, "standard_error": 0.077, "cells": 127, "mean_from_the_stack_with_no_layer": -0.137}, "r2SCAN": {"vacuum_step_hafnia_less_silica_eV": -0.961, "slab_gap_eV": 3.391, "highest_filled_state_shares": {"O": 0.95, "Si": 0.0, "Hf": 0.05, "Ho": 0.0, "Nb": 0.0}, "lowest_empty_state_shares": {"O": 0.33, "Si": 0.01, "Hf": 0.01, "Ho": 0.01, "Nb": 0.63}, "threshold_shift_V": 0.165, "largest_force_left_eV_per_angstrom": 0.062, "dopants": {"Ho": {"effective_coordination_number": 5.48, "oxygen_bond_angstrom": 2.256, "share_of_its_oxygens_on_Si": 0.3, "share_of_its_oxygens_on_Hf": 0.63}, "Nb": {"effective_coordination_number": 5.49, "oxygen_bond_angstrom": 1.973, "share_of_its_oxygens_on_Si": 0.3, "share_of_its_oxygens_on_Hf": 0.5}}, "Si_O_Si_bridges": 42, "oxygens_on_one_Si": 12, "O_O_bonds": 0}, "structure_from_the_learned_potentials": {"cell_angstrom": [10.5, 10.5, 29.0], "elements": "O Si O O Si O O O Si O O O Si Si O O Si O O Si Si Si O O O O O O O Si Si O O Si O Si Si O Si O O O O O O O Si O O Si O Si O Si O Si O O O Si O O O Si O O Si Si O O O O O O Hf O O Hf O Hf O Hf O O Hf O O O O O O Hf O O Hf Hf O O Hf O Hf O O O O O O Hf Hf Hf O Hf O Hf Hf O Hf O O O O Hf O O O Hf Hf O O Hf O O O Hf O O Hf O O O Hf O O O Ho O O Nb O O O Ho Ho O O Ho O O O O O Ho Ho O Nb O", "tags": "1110100111100111100000000110110111001101000010001111101001101001000010112221222212112121221121211111221121111122211211221122122112221211122212211111111111111111111111", "positions_angstrom": [[0.63, 8.501, 12.373], [7.177, 9.45, 14.38], [5.986, 6.19, 8.977], [5.727, 4.44, 7.191], [4.21, 7.354, 11.665], [9.86, 3.636, 5.792], [4.069, 10.345, 7.53], [7.481, 8.082, 10.329], [0.946, 3.597, 13.933], [6.915, 3.902, 9.603], [5.754, 7.509, 12.156], [3.89, 1.062, 5.188], [5.192, 7.603, 5.976], [5.961, 1.183, 11.136], [0.833, 4.942, 9.95], [3.208, 5.749, 8.948], [1.638, 6.098, 9.138], [2.062, 2.992, 5.54], [9.553, 6.292, 5.95], [6.739, 4.906, 8.349], [4.602, 10.347, 5.985], [10.162, 10.208, 6.418], [0.714, 2.523, 7.728], [4.682, 3.587, 5.104], [3.867, 2.398, 7.446], [7.803, 8.751, 12.976], [2.712, 3.034, 10.909], [0.279, 1.008, 5.62], [8.887, 2.263, 8.991], [8.524, 8.663, 9.243], [3.622, 2.554, 5.827], [1.394, 7.474, 10.011], [5.073, 1.871, 12.322], [6.8, 8.631, 11.677], [6.201, 0.14, 6.153], [4.479, 6.776, 8.819], [0.151, 7.908, 10.957], [0.54, 1.56, 10.18], [4.22, 1.172, 8.472], [2.904, 0.904, 9.377], [7.399, 4.626, 5.216], [4.439, 8.884, 5.278], [8.222, 4.952, 7.663], [5.248, 6.187, 5.181], [5.423, 1.347, 9.559], [1.017, 6.368, 7.657], [5.783, 4.693, 5.599], [9.318, 7.638, 8.285], [1.162, 4.346, 15.401], [10.378, 4.965, 11.27], [2.157, 0.544, 11.825], [2.12, 1.622, 10.566], [7.025, 0.553, 14.2], [8.778, 4.847, 6.116], [6.124, 10.085, 11.42], [7.301, 9.563, 6.655], [8.658, 9.953, 5.876], [0.655, 4.62, 12.663], [3.715, 5.882, 11.962], [10.303, 7.266, 7.041], [7.433, 1.9, 11.167], [10.142, 0.188, 7.972], [4.367, 7.405, 7.346], [8.126, 3.005, 10.211], [7.586, 9.566, 8.258], [0.325, 8.695, 6.387], [10.347, 1.604, 8.739], [0.586, 2.57, 6.112], [9.136, 3.954, 11.061], [6.732, 8.081, 6.253], [9.746, 9.08, 10.265], [4.247, 7.791, 10.08], [8.816, 9.508, 21.882], [5.317, 6.785, 22.081], [1.817, 8.259, 23.467], [7.667, 4.568, 15.414], [3.558, 1.863, 23.891], [0.063, 0.422, 22.361], [5.31, 4.255, 21.884], [0.063, 5.671, 22.368], [7.021, 8.326, 19.396], [5.319, 8.258, 23.472], [3.548, 5.522, 20.25], [6.806, 3.587, 18.521], [7.064, 0.421, 22.368], [8.887, 10.436, 18.157], [7.062, 1.86, 23.896], [9.149, 2.422, 16.891], [0.067, 9.554, 23.834], [1.814, 6.784, 22.079], [9.281, 5.035, 17.896], [8.705, 4.33, 19.679], [1.813, 1.535, 22.075], [7.122, 0.22, 20.277], [8.811, 3.007, 23.472], [1.883, 9.23, 19.848], [0.398, 8.612, 16.684], [4.758, 4.866, 17.567], [3.434, 1.45, 18.544], [3.442, 2.393, 16.765], [1.811, 3.006, 23.468], [7.07, 9.554, 23.844], [1.906, 10.444, 18.204], [3.347, 8.934, 16.633], [3.566, 7.115, 23.891], [3.677, 6.116, 15.355], [1.522, 2.49, 19.0], [5.252, 4.609, 19.576], [10.469, 1.307, 18.409], [3.885, 7.991, 14.972], [0.063, 1.86, 23.892], [3.564, 5.671, 22.366], [8.816, 6.785, 22.08], [3.09, 4.406, 16.26], [1.984, 4.292, 19.744], [8.813, 1.538, 22.079], [9.494, 4.291, 15.99], [0.086, 8.144, 19.446], [3.569, 9.557, 23.842], [0.068, 7.112, 23.895], [9.103, 2.441, 19.474], [8.747, 9.272, 19.77], [5.322, 9.505, 21.886], [5.314, 1.534, 22.082], [7.039, 5.404, 20.273], [8.818, 8.258, 23.469], [7.064, 5.67, 22.369], [0.131, 5.184, 20.142], [6.34, 1.928, 16.358], [3.564, 0.421, 22.365], [7.054, 4.303, 23.846], [1.82, 9.506, 21.881], [3.437, 0.245, 20.307], [5.311, 3.009, 23.47], [5.176, 0.349, 18.378], [0.095, 0.161, 20.21], [5.314, 9.359, 19.761], [8.805, 4.257, 21.888], [7.068, 7.111, 23.896], [1.811, 4.256, 21.885], [6.165, 3.87, 16.413], [0.056, 4.303, 23.842], [3.56, 4.306, 23.842], [4.8, 3.658, 14.89], [3.855, 3.813, 12.477], [5.76, 8.808, 14.821], [0.486, 10.25, 14.27], [2.001, 9.774, 13.136], [3.465, 8.448, 12.679], [0.622, 0.931, 16.447], [10.002, 2.904, 14.272], [9.234, 1.017, 15.181], [10.072, 7.99, 14.498], [1.964, 5.144, 17.878], [3.603, 8.289, 19.588], [4.948, 1.4, 14.711], [9.852, 6.527, 11.387], [8.482, 9.285, 15.332], [1.86, 8.264, 14.666], [2.356, 2.885, 13.727], [3.959, 3.057, 19.615], [0.285, 6.638, 17.798], [7.23, 1.424, 18.364], [3.14, 10.473, 14.534], [1.676, 9.809, 16.174], [9.948, 6.28, 15.72]]}, "structure_after_r2SCAN": {"cell_angstrom": [10.5, 10.5, 29.0], "elements": "O Si O O Si O O O Si O O O Si Si O O Si O O Si Si Si O O O O O O O Si Si O O Si O Si Si O Si O O O O O O O Si O O Si O Si O Si O Si O O O Si O O O Si O O Si Si O O O O O O Hf O O Hf O Hf O Hf O O Hf O O O O O O Hf O O Hf Hf O O Hf O Hf O O O O O O Hf Hf Hf O Hf O Hf Hf O Hf O O O O Hf O O O Hf Hf O O Hf O O O Hf O O Hf O O O Hf O O O Ho O O Nb O O O Ho Ho O O Ho O O O O O Ho Ho O Nb O", "tags": "1110100111100111100000000110110111001101000010001111101001101001000010112221222212112121221121211111221121111122211211221122122112221211122212211111111111111111111111", "positions_angstrom": [[0.653, 8.541, 12.333], [7.231, 9.561, 14.307], [5.985, 6.186, 8.978], [5.727, 4.44, 7.191], [4.228, 7.384, 11.635], [9.86, 3.636, 5.792], [4.069, 10.345, 7.53], [7.485, 8.065, 10.315], [0.996, 3.656, 13.833], [6.903, 3.892, 9.594], [5.766, 7.523, 12.154], [3.89, 1.062, 5.188], [5.192, 7.603, 5.976], [5.985, 1.179, 11.106], [0.811, 4.953, 9.903], [3.21, 5.756, 8.949], [1.642, 6.112, 9.132], [2.062, 2.992, 5.54], [9.553, 6.292, 5.95], [6.739, 4.906, 8.349], [4.602, 10.347, 5.985], [10.162, 10.208, 6.418], [0.714, 2.523, 7.728], [4.682, 3.587, 5.104], [3.867, 2.398, 7.446], [7.837, 8.797, 12.931], [2.766, 3.091, 10.823], [0.279, 1.008, 5.62], [8.887, 2.269, 8.96], [8.523, 8.662, 9.238], [3.622, 2.554, 5.827], [1.399, 7.491, 9.993], [5.102, 1.899, 12.27], [6.815, 8.636, 11.658], [6.201, 0.14, 6.153], [4.479, 6.776, 8.819], [0.153, 7.936, 10.932], [0.548, 1.612, 10.176], [4.22, 1.172, 8.472], [2.89, 0.911, 9.35], [7.399, 4.626, 5.216], [4.439, 8.884, 5.278], [8.222, 4.952, 7.663], [5.248, 6.187, 5.181], [5.429, 1.345, 9.542], [1.017, 6.368, 7.657], [5.783, 4.693, 5.599], [9.318, 7.638, 8.285], [1.221, 4.425, 15.283], [10.358, 5.003, 11.218], [2.194, 0.631, 11.794], [2.139, 1.684, 10.526], [7.088, 0.653, 14.085], [8.778, 4.847, 6.116], [6.124, 10.082, 11.385], [7.301, 9.563, 6.655], [8.658, 9.953, 5.876], [0.67, 4.686, 12.587], [3.721, 5.914, 11.897], [10.303, 7.266, 7.041], [7.462, 1.876, 11.121], [10.142, 0.188, 7.972], [4.367, 7.405, 7.346], [8.131, 3.008, 10.185], [7.586, 9.566, 8.258], [0.325, 8.695, 6.387], [10.347, 1.604, 8.739], [0.586, 2.57, 6.112], [9.124, 3.978, 11.028], [6.732, 8.081, 6.253], [9.74, 9.108, 10.246], [4.271, 7.824, 10.052], [8.932, 9.721, 21.707], [5.433, 6.998, 21.906], [1.933, 8.472, 23.292], [7.752, 4.736, 15.256], [3.674, 2.077, 23.716], [0.179, 0.636, 22.186], [5.426, 4.469, 21.709], [0.179, 5.885, 22.193], [7.136, 8.538, 19.23], [5.435, 8.472, 23.296], [3.658, 5.725, 20.068], [6.897, 3.768, 18.351], [7.18, 0.634, 22.193], [8.987, 10.638, 17.986], [7.178, 2.074, 23.721], [9.23, 2.583, 16.767], [0.183, 9.768, 23.659], [1.93, 6.998, 21.904], [9.37, 5.193, 17.745], [8.796, 4.514, 19.526], [1.929, 1.748, 21.9], [7.23, 0.43, 20.102], [8.927, 3.221, 23.297], [2.001, 9.412, 19.692], [0.432, 8.768, 16.59], [4.832, 5.014, 17.387], [3.543, 1.64, 18.402], [3.569, 2.526, 16.594], [1.927, 3.22, 23.293], [7.186, 9.768, 23.669], [2.021, 10.628, 18.054], [3.389, 9.023, 16.555], [3.682, 7.328, 23.716], [3.743, 6.223, 15.184], [1.63, 2.694, 18.812], [5.357, 4.808, 19.397], [10.565, 1.512, 18.271], [3.934, 8.111, 14.881], [0.179, 2.073, 23.717], [3.68, 5.885, 22.191], [8.932, 6.999, 21.905], [3.163, 4.54, 16.112], [2.1, 4.486, 19.581], [8.929, 1.751, 21.904], [9.568, 4.445, 15.858], [0.193, 8.345, 19.303], [3.685, 9.77, 23.667], [0.184, 7.326, 23.72], [9.185, 2.63, 19.323], [8.86, 9.476, 19.601], [5.438, 9.719, 21.711], [5.43, 1.747, 21.907], [7.142, 5.61, 20.094], [8.934, 8.472, 23.294], [7.18, 5.884, 22.194], [0.24, 5.395, 19.951], [6.471, 2.085, 16.19], [3.68, 0.634, 22.19], [7.17, 4.516, 23.67], [1.936, 9.719, 21.706], [3.547, 0.45, 20.139], [5.427, 3.222, 23.295], [5.291, 0.557, 18.212], [0.206, 0.369, 20.042], [5.438, 9.573, 19.593], [8.921, 4.471, 21.712], [7.184, 7.324, 23.721], [1.927, 4.469, 21.71], [6.245, 4.019, 16.231], [0.172, 4.516, 23.666], [3.676, 4.519, 23.667], [4.886, 3.76, 14.711], [3.923, 3.855, 12.394], [5.805, 8.942, 14.754], [0.511, 10.35, 14.185], [2.025, 9.845, 13.08], [3.488, 8.501, 12.614], [0.7, 1.087, 16.316], [10.06, 2.959, 14.166], [9.289, 1.127, 15.119], [10.117, 8.135, 14.442], [2.048, 5.332, 17.712], [3.727, 8.499, 19.44], [5.033, 1.502, 14.623], [9.834, 6.562, 11.329], [8.527, 9.402, 15.267], [1.901, 8.373, 14.598], [2.41, 2.96, 13.618], [4.058, 3.259, 19.452], [0.361, 6.777, 17.701], [7.343, 1.621, 18.194], [3.201, 10.556, 14.448], [1.736, 9.939, 16.084], [10.078, 6.416, 15.627]]}, "notes_on_the_results": {"known_limit": "Where our DFT code holds a lanthanide's 4f shell in the core, it uses pslibrary's PAW files with an added f projector. That projector was set by agreement with VASP, so a repeat in VASP isn't wholly independent. "}, "run_times": ["melt and quench of 2 cells with the learned potential PET-MAD, 64 runs (166 atoms): 2,017 to 4,886 s each on 4 vCPUs (AMD EPYC, Intel Xeon).", "r²SCAN relaxation in our DFT code, 128 runs (166 atoms): 128 to 1,450 s each on 16 vCPUs (AMD EPYC, Intel Xeon).", "HSE06 single point in our DFT code, 4 runs (166 atoms): 413 to 630 s each on 16 vCPUs (AMD EPYC)."]}